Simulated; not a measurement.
{"series": "H replaced by Br, on diamond(111), with one H on each top C atom", "what_changes": "the coverage", "about": "These values are gathered from the members' own records, and the series may have further members that aren't given here. A pair of members is compared in the methods that have both. The methods disagree on it if two put it in opposite orders, each by more than any stated margin, and it's otherwise too close to tell if one is within that margin. Signs are counted likewise. A percentage is null where the mean size is within the margin. Agreement between methods doesn't show that they're right.", "quantities": [{"quantity": "the mean energy of H(surface) + HBr(g) → Br(surface) + H₂(g), in eV"}, {"quantity": "the rise of the vacuum level over the slab's inside, in eV", "methods_and_checks": [{"for": ["1.1 per nm², or 1/16 for each (1×1) cell of the unreconstructed face", "4.6 per nm², or 1/4 for each (1×1) cell of the unreconstructed face", "9.1 per nm², or 1/2 for each (1×1) cell of the unreconstructed face"], "about": "r²SCAN+rVV10, on the lowest structures that a search on learned potentials and DFT's relaxations found. A mean or a change counts from the starting surface. RPBE, rev-vdW-DF2 and HSE06 are single points on the r²SCAN+rVV10 structures and lattice, and of those only rev-vdW-DF2 has dispersion. The cell keeps the untreated lattice, so a modified layer can be strained. Energies have no zero-point, thermal or spin–orbit terms, and none is a barrier. Against measurements, r²SCAN+rVV10 overbound atoms on metals by a mean 12% of their bonds (28% for halogens), where RPBE erred by 5%, and its shifts of levels were off by 38%. Both missed our marks. No binding energy was checked on a semiconductor."}, {"for": ["13.7 per nm², or 3/4 for each (1×1) cell of the unreconstructed face", "18.3 per nm², or 1 for each (1×1) cell of the unreconstructed face"], "about": "r²SCAN+rVV10, on the lowest structures that a search on learned potentials and DFT's relaxations found. A mean or a change counts from the starting surface. RPBE, rev-vdW-DF2 and HSE06 are single points on the r²SCAN+rVV10 structures and lattice, and of those only rev-vdW-DF2 has dispersion. The cell keeps the untreated lattice, so a modified layer can be strained. Energies have no zero-point, thermal or spin–orbit terms, and none is a barrier. Against measurements, r²SCAN+rVV10 overbound atoms on metals by a mean 12% of their bonds (28% for halogens), where RPBE erred by 5%, and its shifts of levels were off by 38%. Both missed our marks. No binding energy was checked on a semiconductor. A rebuilt layer's shift of levels depends on the structure that its search ended in, which all the methods share. In 76 such layers a second search moved it by a mean 22% (0.24 eV) in r²SCAN+rVV10, and by up to 2 eV, with a change of sign. It moved 78 plain overlayers' shifts by a mean 4%, and seven of those by 0.05 to 0.5 eV."}], "members": [{"member": "1.1 per nm², or 1/16 for each (1×1) cell of the unreconstructed face", "r²SCAN+rVV10": 0.57, "RPBE": 0.55, "rev-vdW-DF2": 0.51, "HSE06": 0.58}, {"member": "4.6 per nm², or 1/4 for each (1×1) cell of the unreconstructed face", "r²SCAN+rVV10": 1.67, "RPBE": 1.6, "rev-vdW-DF2": 1.51, "HSE06": 1.69}, {"member": "9.1 per nm², or 1/2 for each (1×1) cell of the unreconstructed face", "r²SCAN+rVV10": 2.58, "RPBE": 2.45, "rev-vdW-DF2": 2.34, "HSE06": 2.61}, {"member": "13.7 per nm², or 3/4 for each (1×1) cell of the unreconstructed face", "r²SCAN+rVV10": 2.41, "RPBE": 2.32, "rev-vdW-DF2": 2.2, "HSE06": 2.5}, {"member": "18.3 per nm², or 1 for each (1×1) cell of the unreconstructed face", "note": "Its own record lists a doubt.", "RPBE": 2.34, "rev-vdW-DF2": 2.21, "HSE06": 2.53}]}, {"quantity": "the energy to take off CBr(g), in eV", "methods_and_checks": ["r²SCAN+rVV10. Each value is one local removal from the lowest structure that a search found, with ligands from within 5 Å. What stays behind was only relaxed, so a value is an upper bound, and can jump by several eV between members with the atom that was within reach and how well its hole heals. All the methods share those structures, so their agreement doesn't make such a jump a trend in etching. None has been checked against a measurement. RPBE, rev-vdW-DF2 and HSE06 are single points on the r²SCAN+rVV10 structures and lattice, and of those only rev-vdW-DF2 has dispersion. The cell keeps the untreated lattice, so a modified layer can be strained. Energies have no zero-point, thermal or spin–orbit terms, and none is a barrier."], "members": [{"member": "1.1 per nm², or 1/16 for each (1×1) cell of the unreconstructed face", "note": "Bonds cut: 3 C–C. It had 1 of its 1 ligand already. For this product no atom was tried with its neighbours' ligands, which could cost less.", "r²SCAN+rVV10": 10.12, "RPBE": 8.81, "rev-vdW-DF2": 10.03, "HSE06": 10.2}, {"member": "4.6 per nm², or 1/4 for each (1×1) cell of the unreconstructed face", "note": "Bonds cut: 3 C–C. It had 1 of its 1 ligand already. For this product no atom was tried with its neighbours' ligands, which could cost less.", "r²SCAN+rVV10": 10.05, "RPBE": 8.64, "rev-vdW-DF2": 9.98, "HSE06": 10.08}, {"member": "9.1 per nm², or 1/2 for each (1×1) cell of the unreconstructed face", "note": "Bonds cut: 3 C–C. It had 1 of its 1 ligand already. For this product no atom was tried with its neighbours' ligands, which could cost less. Its own record lists a doubt.", "r²SCAN+rVV10": 8.92, "RPBE": 7.17, "rev-vdW-DF2": 8.61, "HSE06": 8.82}], "agreement": {"margin": 0.03, "all methods": {"on_each_member's_sign": {"agree": 3, "disagree": 0}, "on_each_pair's_order": {"agree": 3, "disagree": 0}}, "RPBE against r²SCAN+rVV10": {"on_each_member's_sign": {"agree": 3, "disagree": 0}, "on_each_pair's_order": {"agree": 3, "disagree": 0}, "mean_difference": -1.49, "mean_absolute_difference_as_percent_of_the_mean_size": 15.4, "mean_absolute_difference_in_changes_between_members_as_percent_of_their_mean_size": 36.7}, "rev-vdW-DF2 against r²SCAN+rVV10": {"on_each_member's_sign": {"agree": 3, "disagree": 0}, "on_each_pair's_order": {"agree": 3, "disagree": 0}, "mean_difference": -0.157, "mean_absolute_difference_as_percent_of_the_mean_size": 1.6, "mean_absolute_difference_in_changes_between_members_as_percent_of_their_mean_size": 20.0}, "HSE06 against r²SCAN+rVV10": {"on_each_member's_sign": {"agree": 3, "disagree": 0}, "on_each_pair's_order": {"agree": 3, "disagree": 0}, "mean_difference": 0.00333, "mean_absolute_difference_as_percent_of_the_mean_size": 0.7, "mean_absolute_difference_in_changes_between_members_as_percent_of_their_mean_size": 15.0}}}, {"quantity": "the mean energy of H(surface) + HBr(g) → Br(surface) + H₂(g), with the RPA, in eV"}, {"quantity": "the energy to take off CBr₂(g), in eV", "methods_and_checks": ["r²SCAN+rVV10. Each value is one local removal from the lowest structure that a search found, with ligands from within 5 Å. What stays behind was only relaxed, so a value is an upper bound, and can jump by several eV between members with the atom that was within reach and how well its hole heals. All the methods share those structures, so their agreement doesn't make such a jump a trend in etching. None has been checked against a measurement. RPBE, rev-vdW-DF2 and HSE06 are single points on the r²SCAN+rVV10 structures and lattice, and of those only rev-vdW-DF2 has dispersion. The cell keeps the untreated lattice, so a modified layer can be strained. Energies have no zero-point, thermal or spin–orbit terms, and none is a barrier."], "members": [{"member": "4.6 per nm², or 1/4 for each (1×1) cell of the unreconstructed face", "note": "Bonds cut: 3 C–C and 1 C–Br. It had 1 of its 2 ligands, and took 1 from other atoms.", "r²SCAN+rVV10": 10.18, "RPBE": 8.12, "rev-vdW-DF2": 9.94, "HSE06": 10.01}, {"member": "9.1 per nm², or 1/2 for each (1×1) cell of the unreconstructed face", "note": "Bonds cut: 3 C–C, 1 Br–H and 1 C–Br. It had none of its 2 ligands, and took 2 from other atoms. Its own record lists a doubt.", "r²SCAN+rVV10": 7.94, "RPBE": 5.49, "rev-vdW-DF2": 7.41, "HSE06": 7.59}, {"member": "13.7 per nm², or 3/4 for each (1×1) cell of the unreconstructed face", "note": "Bonds cut: 2 C–C. It had 2 of its 2 ligands already.", "r²SCAN+rVV10": 6.73, "RPBE": 5.06, "rev-vdW-DF2": 6.31, "HSE06": 6.59}, {"member": "18.3 per nm², or 1 for each (1×1) cell of the unreconstructed face", "note": "Bonds cut: 1 C–C. It had 2 of its 2 ligands already. Its own record lists a doubt.", "RPBE": 2.4, "rev-vdW-DF2": 3.99, "HSE06": 3.52}]}, {"quantity": "the energy to take off CBr₄(g), in eV", "methods_and_checks": ["r²SCAN+rVV10. Each value is one local removal from the lowest structure that a search found, with ligands from within 5 Å. What stays behind was only relaxed, so a value is an upper bound, and can jump by several eV between members with the atom that was within reach and how well its hole heals. All the methods share those structures, so their agreement doesn't make such a jump a trend in etching. None has been checked against a measurement. RPBE, rev-vdW-DF2 and HSE06 are single points on the r²SCAN+rVV10 structures and lattice, and of those only rev-vdW-DF2 has dispersion. The cell keeps the untreated lattice, so a modified layer can be strained. Energies have no zero-point, thermal or spin–orbit terms, and none is a barrier."], "members": [{"member": "4.6 per nm², or 1/4 for each (1×1) cell of the unreconstructed face", "note": "Bonds cut: 3 C–C, 1 C–H and 4 C–Br. It had none of its 4 ligands, and took 4 from other atoms. Its own record lists a doubt.", "r²SCAN+rVV10": 11.88, "RPBE": 9.24, "rev-vdW-DF2": 11.79, "HSE06": 11.16}, {"member": "9.1 per nm², or 1/2 for each (1×1) cell of the unreconstructed face", "note": "Bonds cut: 3 C–C, 1 Br–H and 2 C–Br. It had 1 of its 4 ligands, and took 3 from other atoms. Its own record lists a doubt.", "r²SCAN+rVV10": 5.45, "RPBE": 2.65, "rev-vdW-DF2": 5.16, "HSE06": 4.58}, {"member": "18.3 per nm², or 1 for each (1×1) cell of the unreconstructed face", "note": "Bonds cut: 1 C–C and 2 C–Br. It had 2 of its 4 ligands, and took 2 from other atoms. Its own record lists a doubt.", "RPBE": -0.4, "rev-vdW-DF2": 1.82, "HSE06": 0.93}]}]}